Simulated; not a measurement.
{"formula": "InTaSe2", "space_group": "P-6m2", "property": "electric field gradients and quadrupole couplings", "method": {"name": "r²SCAN", "program": "dft", "known_error": "In our tests on 74 crystals, 83 quadrupole couplings of various elements lay typically 10% from the measured ones, and within 25% four times in five, though small ones can be far off."}, "notes": ["The gradients are for atoms at rest. Vzz is the tensor's principal value of largest size. A coupling is the size of eQVzz/h, for the isotope's tabulated quadrupole moment Q (Stone, IAEA, INDC(NDS)-0833, 2021).", "Spin–orbit coupling is left out, which can move the gradients at and beside In and Ta. In our tests it moved some heavy elements' by next to nothing, and Bi's in Bi₂Se₃ by over half.", "The remaining notes are on the crystal's structure and ground state.", "A crystal with this formula and space group has been made, but this one began from another, predicted structure, and needn't have the same arrangement of atoms."], "caution": "Some of these results are doubtful; see the notes after them.", "values": {"sites": {"In": {"Vzz_1e21_V_per_m2": 9.73, "asymmetry": 0.0, "Vzz_axis": "along c", "isotope": "115In", "quadrupole_coupling_size_MHz": 182, "highest_NQR_line_MHz": 30.3}, "Ta": {"Vzz_1e21_V_per_m2": -9.93, "asymmetry": 0.0, "isotope": "181Ta", "quadrupole_coupling_size_MHz": 761, "highest_NQR_line_MHz": 163}, "Se": {"Vzz_1e21_V_per_m2": 0.68, "asymmetry": 0.0}}}, "structure": {"cell": {"a": 3.461, "c": 8.775}, "sites": [["In", "1a", 0, 0, 0], ["Ta", "1b", 0, 0, 0.5], ["Se", "2h", "1/3", "2/3", 0.3103]], "relaxed_in": "r²SCAN", "starting_structure": "a calculated one from the Materials Project"}, "ground_state": {"method": "r²SCAN", "program": "dft", "energy_above_hull_meV_per_atom": 24, "magnetic_order": "none"}, "notes_on_the_results": {"notes": ["By Löwdin's projections, In's p orbital along the axis of Vzz holds 0.33 electrons, and the two across it 0.49 each on average. These counts move charge from anions to cations, so they compare only between sites with like neighbours, and to about 0.03 electron. In our tests an imbalance of under 0.2 electron followed the gradient poorly.", "At Ta and Se, a coarser mesh of k-points may change the gradient by up to a quarter, or by 0.04 × 10²¹ V/m² where it is small.", "The remaining notes are on the crystal's structure and ground state.", "The crystal lies 24 meV per atom above another structure of this formula, one from the Materials Project in space group P-6m2 too but with its atoms arranged differently."]}, "run_times": {"this_property": ["r²SCAN single point with electric field gradients (4 atoms, 13,312 k-points): 13 s on 16 vCPUs (AMD EPYC).", "r²SCAN single point with electric field gradients (4 atoms, 5,760 k-points): 47 s on 4 vCPUs (Intel Xeon).", "r²SCAN single point (4 atoms, 2,888 k-points): 40 s on 4 vCPUs (Intel Xeon).", "Together these used 9.3 vCPU-minutes."]}}